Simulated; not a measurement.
{"formula": "Y2Ni2Au", "space_group": "Cmmm", "property": "Bader charges", "method": {"name": "r²SCAN, with Bader's analysis of the density", "program": "our DFT code", "known_error": "In our tests on over 100 crystals, our DFT code's and VASP's mean charges of an element differed by 0.01 e in the median, and by about 0.3 e at most, in perchlorates, where our DFT code's match a calculation with all the electrons."}, "notes": ["A Bader charge is not an oxidation state: in a salt it's usually smaller, and in an alloy it also counts how the atoms share the space.", "Our own script averages the atoms' charges, and gives any maximum of the density on a bond between two like atoms of a non-metal or metalloid to those atoms.", "Electrons between the atoms, as in an electride, count as an atom's unless the density has a maximum there.", "The values leave out spin–orbit coupling."], "structure": {"cell": {"a": 3.803, "b": 13.628, "c": 3.67}, "sites": [["Y", "4i", 0, 0.13, 0], ["Ni", "4j", 0, 0.3009, 0.5], ["Au", "2c", 0.5, 0, 0.5]], "relaxed_in": "r²SCAN", "starting_structure": "a calculated one from the Alexandria database"}, "values": {"mean_charges_e": {"Y": 1.66, "Ni": -0.94, "Au": -1.46}, "mean_basin_volumes_Å3": {"Y": 15.2, "Ni": 17.7, "Au": 29.3}}, "ground_state": {"method": "r²SCAN", "program": "our DFT code", "energy_above_hull_meV_per_atom": 17, "magnetic_order": "none"}, "run_times": {"this_property": ["Our DFT code, r²SCAN single point with Bader charges (5 atoms, 896 k-points): 24 s on 4 vCPUs (AMD EPYC)."]}}